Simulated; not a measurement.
{"formula": "CuHg2InS4", "space_group": "Pmn2_1", "property": "band gap", "method": {"name": "HSE06, without phonons or spin–orbit coupling, but for the values that name the coupling", "program": "dft", "known_error": "In our tests on 80 compounds of Cu or Ag, HSE06 missed the measured gap by 0.35 eV on average, and was usually too narrow."}, "notes": ["The change that spin–orbit coupling makes to the gap is from HSE06 made self-consistent with it.", "The remaining notes are on the crystal's structure and ground state.", "r²SCAN puts Cu's and Ag's filled d levels too high, so such a compound's gap is typically 0.6 to 1.1 eV too narrow, and can close."], "structure": {"cell": {"a": 8.022, "b": 7.059, "c": 6.648}, "sites": [["Cu", "2a", 0, 0.1621, 0], ["Hg", "4b", 0.2488, 0.3318, 0.4942], ["In", "2a", 0, 0.8377, 0.4979], ["S", "2a", 0, 0.1577, 0.6538], ["S", "2a", 0, 0.8601, 0.1239], ["S", "4b", 0.2359, 0.3202, 0.1069]], "relaxed_in": "r²SCAN", "starting_structure": "a calculated one from the Alexandria database"}, "values": {"band_gap_eV": 0.72, "gap_type": "direct", "valence_top_at": "Γ", "conduction_bottom_at": "Γ", "least_direct_gap_eV": 0.72, "band_gap_with_spin_orbit_eV": 0.72, "least_direct_gap_with_spin_orbit_eV": 0.72}, "ground_state": {"method": "r²SCAN", "program": "dft", "energy_above_hull_meV_per_atom": 15, "band_gap_eV": 0.0, "band_gap_with_spin_orbit_eV": 0.0, "magnetic_order": "none"}, "notes_on_the_results": {"notes": ["The structure was relaxed as a metal's, since r²SCAN leaves it no gap."]}, "run_times": {"this_property": ["HSE06 single point, 3 runs (16 atoms): from 23 s (3×3×3 k-mesh) to 39 s (54 k-points) on 16 vCPUs (AMD EPYC), summing to 88 s.", "HSE06 single point, 3 runs (16 atoms): from 39 s (3×3×3 k-mesh) to 2.8 min (54 k-points) on 16 vCPUs, summing to 4.8 min.", "HSE06 single point with band energies, 3 runs (16 atoms): from 33 s (12 k-points, bands at 5 k-points) to 78 s (54 k-points, bands at 4 k-points) on 16 vCPUs (AMD EPYC), summing to 2.7 min.", "HSE06+SOC single point with band energies, 2 runs (16 atoms, 3×3×3 k-mesh): 8.2 min (bands at 1 k-point) and 18 min (bands at 7 k-points) on 16 vCPUs (Intel Xeon).", "Together these used 9.3 vCPU-hours."]}}